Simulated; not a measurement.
{"formula": "AgBi2GeTe4", "space_group": "P2/m", "property": "optical response and colour of a metal", "method": {"name": "r²SCAN+rVV10", "program": "dft", "known_error": "In our tests on 21 metals, its reflectance near 633 nm missed the measured one by 4 percentage points in the median, but by 19 to 28 in copper, TiN and AuAl₂, and in an earlier test by 38 in VN."}, "notes": ["The spectrum is that of independent particles, without local fields or spin–orbit coupling. The free electrons' damping isn't calculated, but taken as 0.1 eV. The transitions between bands are smeared by 0.1 eV, and their lifetimes, which would smooth peaks and dips, are left out.", "A reflectance is a flat surface's at normal incidence, and the colour is that of its mirror reflection in daylight. They and ε are means over polarisations. The film is free-standing and has that mean ε, and the sunlight is AM1.5G. The sphere is far smaller than the wavelength, and a value for a range is a mean over photon energy.", "The lowest plasmon is taken as the first energy at which ε₁ rises through zero with an ε₂ under 2, or under 5 if that zero is sharp. The strongest peak of energy loss can lie far higher."], "structure": {"cell": {"a": 7.527, "b": 4.345, "c": 7.548, "beta": 109.01}, "sites": [["Ag", "1a", 0, 0, 0], ["Bi", "1f", 0, 0.5, 0.5], ["Bi", "1g", 0.5, 0, 0.5], ["Ge", "1e", 0.5, 0.5, 0], ["Te", "2m", 0.2578, 0, 0.772], ["Te", "2n", 0.2455, 0.5, 0.2308]], "relaxed_in": "r²SCAN+rVV10", "starting_structure": "a calculated one from the Alexandria database"}, "values": {"unscreened_plasma_energy_of_free_electrons_eV": 5.46, "least_unscreened_plasma_energy_over_polarisations_eV": 5.17, "polarisation_of_plasmon_and_onset": "in the direction in which the crystal conducts best", "lowest_plasmon_eV": 6.0, "interband_onset_eV": null, "reflectance_percent": {"450 nm": 77, "550 nm": 74, "633 nm": 71, "650 nm": 71}, "permittivity_at_633_nm": {"ε1": -14, "ε2": 46}, "interband_ε2": {"0.5 eV": 17, "0.75 eV": 10, "1 eV": 21, "1.25 eV": 46, "1.5 eV": 50, "2 eV": 44, "3 eV": 11, "5 eV": 1.9}, "plasmonic_quality_−ε1/ε2_at_633_nm": 0.3, "colour_CIELAB": {"L*": 89, "a*": -1, "b*": -3, "C*": 3}, "sunlight_absorbed_by_an_opaque_piece_percent": 30, "daylight_through_a_10_nm_film_percent": 9, "width_of_hyperbolic_range_eV": 0.0, "absorption_of_a_small_sphere_in_water_um2_per_um3": {"400 to 700 nm": 7.2, "700 to 1350 nm": 2.7}, "mean_interband_ε2_from_800_to_2500_nm": 28}, "ground_state": {"method": "r²SCAN+rVV10", "program": "dft", "energy_above_hull_meV_per_atom": 98, "magnetic_order": "none"}, "notes_on_the_results": {"notes": ["The free electrons' plasma energy is 5.46 eV (5.8 at 41° from c, 5.4 along b and 5.2 at 22° from a). The plasmon is given for light polarised in the direction in which the crystal conducts best. That polarisation's ε₁ first rises through zero at 0.89 eV, but with an ε₂ of 17 that is too damped to count as a plasmon. The lowest zero that is sharp, or has little loss, is the plasmon at 6.00 eV.", "Up to 8 eV, the mean ε₂ of the transitions between bands has local peaks of 52 at 1.7 eV and 5.2 at 7.0 eV. For light polarised in the direction in which the crystal conducts best, the ε₂ of the transitions between bands is already over 1 at 0.3 eV, the lowest energy that is looked at, so no onset is given. A clear window, in which it stays under 1 just above the plasmon, is looked for only where the plasmon lies under 5 eV.", "At 633 nm, depending on the polarisation, the reflectance runs from 69 to 74%, a contrast of 5 points.", "Between 0.5 and 5 eV, a small sphere of it in water absorbs with its most prominent peak at 4.89 eV, where its cross-section for each volume is 246 μm² per μm³ and ε is −3.6 + 2.0i for the polarisation that absorbs most. The sphere's plasmon needs ε₁ near −3.5 and a small ε₂.", "From 5.72 eV to 6.05 eV, ε₁ is negative for one polarisation and positive for another, and that is the widest of several such stretches. But to count as hyperbolic it has to be larger in size than ε₂ in both, and no such range is 0.05 eV wide. Within that stretch it comes nearest at 5.94 eV, where ε is −0.32 + 2.1i nearly perpendicular to the ab plane and 0.42 + 2.9i at 5° from a."]}, "run_times": {"this_property": ["r²SCAN+rVV10 single point with independent-particle optics (8 atoms, 250 k-points, 130 bands, k·p interpolation between the k-points): 33 s on 16 vCPUs (AMD EPYC)."]}}